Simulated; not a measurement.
{"formula": "Na2SnIr2S6", "space_group": "C2/m", "property": "effective masses", "method": {"name": "r²SCAN without spin–orbit coupling or phonons, as the bare bands' conductivity masses, averaged over each edge's carriers at 300 K", "program": "The DFT code and BoltzTraP2 26.3.1", "known_error": "We have no test on the edges of a gap that may lie between d levels, whose masses depend strongly on the functional."}, "notes": ["A carrier's mass is the harmonic mean over directions.", "The distance to the next band is the least at one k-point, among the states within 0.1 eV of the edge.", "Spin–orbit coupling on its heavy atoms can change the masses markedly.", "Coordinates of k are in the reciprocal axes of the conventional cell.", "The remaining notes are on the crystal's structure and ground state.", "The gap in r²SCAN is typically 20 to 30% too narrow, by our tests.", "With spin–orbit coupling a gap in r²SCAN is usually too narrow, so it needn't be nearer the real one than the gap without."], "structure": {"cell": {"a": 6.256, "b": 10.991, "c": 6.859, "beta": 107.6}, "sites": [["Na", "4g", 0, 0.1627, 0], ["Sn", "2c", 0, 0, 0.5], ["Ir", "4h", 0, 0.3328, 0.5], ["S", "4i", 0.29, 0, 0.3053], ["S", "8j", 0.24, 0.179, 0.6937]], "relaxed_in": "r²SCAN", "starting_structure": "a calculated one from the Alexandria database"}, "values": {"electron_mass_mₑ": 2.5, "electron_masses_by_direction_mₑ": {"along b": 1.8, "at 4° from a": 2.4, "at 4° from the normal to the ab plane": 4.0}, "electron_density_of_states_mass_mₑ": 7.3, "effective_density_of_conduction_states_at_300_K_per_cm3": 5e+20, "conduction_bottom_at": "near k = (0.56, 0, −0.6)", "distance_to_the_next_conduction_band_eV": 0.06, "hole_mass_mₑ": 1.5, "hole_masses_by_direction_mₑ": {"at 8° from the normal to the bc plane": 0.91, "along b": 1.3, "at 8° from c": 5.8}, "hole_density_of_states_mass_mₑ": 2.0, "effective_density_of_valence_states_at_300_K_per_cm3": 7.2e+19, "valence_top_at": "zone-boundary point k = (0, 1, 0)", "distance_to_the_next_valence_band_eV": 0.15}, "ground_state": {"method": "r²SCAN", "program": "dft", "energy_above_hull_meV_per_atom": 0, "magnetic_order": "none"}, "run_times": {"this_property": ["r²SCAN single point with band energies, 2 runs (11 atoms, 45 k-points): 7 s (bands at 1 k-point) and 16 s (bands at 77 k-points) on 4 vCPUs (Intel Xeon).", "r²SCAN single point with band energies, 4 runs (11 atoms, 45 k-points): from 7 s (bands at 300 k-points) to 27 s (bands at 261 k-points) on 16 vCPUs, summing to 78 s.", "BoltzTraP2, band interpolation and Boltzmann transport (11 atoms, 6 bands, 598 irreducible k-points): 9 s on 4 vCPUs (AMD EPYC).", "Together these used 23 vCPU-minutes."]}}